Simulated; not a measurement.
{"formula": "Sr2Ca", "space_group": "I4/mmm", "property": "plasma frequency and Fermi velocity", "method": {"name": "r²SCAN", "program": "The DFT code and BoltzTraP2 26.3.1", "known_error": "In our tests on 28 metals, its plasma frequencies missed the measured ones by 13% in the median and were mostly too high, most of all in the magnets Fe and FeSn, at 1.7 and 2.6 times the measured."}, "notes": ["BoltzTraP2 interpolated the bands from 335 irreducible k-points. The sums over the Fermi surface are at 300 K, without spin–orbit coupling. The plasma frequency is Drude's, unscreened. All electrons are taken to have one mean free path λ, which isn't calculated. Correlations that make electrons heavier are left out.", "These are the figures of the magnetic order that is given, and can change much with that order."], "caution": "The crystal's structure or ground state is in some doubt; see the notes after the results.", "values": {"plasma_frequency_eV": 3.36, "rms_fermi_velocity_1e5_m_per_s": 5.45, "resistivity_times_mean_free_path_1e-16_ohm_m2": 25.2, "lowest_plasma_frequency_eV": 3.35, "highest_plasma_frequency_eV": 3.36, "resistivity_times_mean_free_path_along_best_axis_1e-16_ohm_m2": 25.0, "resistivity_times_mean_free_path_along_worst_axis_1e-16_ohm_m2": 25.4}, "structure": {"cell": {"a": 4.223, "c": 17.523}, "sites": [["Sr", "4e", 0, 0, 0.3393], ["Ca", "2a", 0, 0, 0]], "relaxed_in": "r²SCAN", "starting_structure": "a calculated one from the Alexandria database"}, "ground_state": {"method": "r²SCAN", "program": "dft", "energy_above_hull_meV_per_atom": 26, "magnetic_order": "ferromagnetic", "kind_of_order_is_decided_in_this_method": false}, "notes_on_the_results": {"notes": ["The plasma frequency is 3.36 eV in the ab plane and 3.35 along c, with a root mean square of 3.36.", "The resistivity times λ is 25.4 × 10⁻¹⁶ Ω m² in the ab plane and 25.0 along c, with a harmonic mean of 25.2.", "The mean plasma frequency is 2.43 eV for the majority spin and 2.31 eV for the minority spin, which add in squares. In these sums the two spins have 0.32 and 0.44 states per eV and atom, with root-mean-square velocities of 6.09 and 4.94 × 10⁵ m/s. With one relaxation time, the current's spin polarisation is 5%, in favour of the majority spin.", "The remaining notes are on the crystal's structure and ground state.", "The crystal lies 26 meV per atom above another structure of this formula, one from our own calculations in space group P-3m1.", "The magnetic order is undecided, since no order with opposed spins was tried. DFT often gives a metal weak moments that the real one lacks, so this one's may not be real."]}, "run_times": {"this_property": ["r²SCAN single point with band energies (3 atoms, 1,600 k-points, bands at 60 k-points, spin-polarised): 43 s on 4 vCPUs (AMD EPYC).", "r²SCAN single point with band energies, 4 runs (3 atoms, 1,600 k-points, spin-polarised): from 17 s (bands at 157 k-points) to 21 s (bands at 320 k-points) on 16 vCPUs (AMD EPYC), summing to 75 s.", "BoltzTraP2, band interpolation and Boltzmann transport, 3 runs (3 atoms, 10 bands): from 6 s (60 irreducible k-points) to 9 s (335 irreducible k-points) on 4 vCPUs (AMD EPYC), summing to 22 s.", "Together these used 24 vCPU-minutes."]}}